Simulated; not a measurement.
{"formula": "MgAu3Ge", "space_group": "P-1", "property": "relaxed structure and formation energy", "method": {"name": "r²SCAN", "program": "dft", "known_error": "On alloys and other crystals with few anions or none in our tests, it missed measured formation enthalpies by 0.05 eV per atom and volumes by 1.5% on average. Its competing phases and elements may have used any of our builds. Put on one zero, their energies agreed within 0.13 meV per atom in nine of ten, but about one magnetic run in fifty ended in another state."}, "notes": ["The values with spin–orbit coupling rest on a further run, with no atom moved. All the others leave it out.", "The hull is built from a list of measured and predicted phases of these elements, in the same method. Most of those were relaxed by a learned potential and then loosely by DFT, which in a few left the potential's cell as it was.", "In our tests the cohesive energies of 22 transition metals missed by 0.4 eV per atom on average, and a compound carries its elements' errors in proportion.", "The states at the Fermi level are averaged over about 0.1 eV.", "A label such as Au1 counts that element's sites, in the structure's order.", "The formation energy is relative to hcp Mg, fcc Au and diamond Ge.", "Our list of phases has no other structure of this formula, so none was compared."], "values": {"formation_energy_eV_per_atom": -0.196, "energy_above_hull_meV_per_atom": 130, "cohesive_energy_eV_per_atom": 3.37, "band_gap_eV": 0.0, "states_at_fermi_level_per_eV_per_atom": 0.23, "unenhanced_sommerfeld_coefficient_mJ_per_K2_per_mol_of_atoms": 0.54, "density_g_per_cm3": 12.83, "volume_Å3_per_atom": 17.8, "magnetic_order": "none", "formation_energy_with_spin_orbit_eV_per_atom": -0.199, "band_gap_with_spin_orbit_eV": 0.0, "states_at_fermi_level_with_spin_orbit_per_eV_per_atom": 0.24, "dimensions_of_bonding": 3, "is_polar": false, "nearest_neighbours_Å": {"Au–Ge": 2.65, "Au–Au": 2.8, "Mg–Au": 2.83}, "neighbours": {"Mg": "9 Au at 2.83 to 2.92 Å and 3 Ge (1 at 2.98, 1 at 3.28 and 1 at 3.39 Å) [1 more Ge at 3.62 Å]", "Au1": "3 Ge (1 at 2.65, 1 at 2.77 and 1 at 2.99 Å), 6 Au at 2.80 to 3.35 Å and 2 Mg at 2.83 and 2.84 Å", "Au2": "2 Ge at 2.77 and 2.82 Å, 6 Au at 2.82 to 3.35 Å and 3 Mg (1 at 2.85, 1 at 2.87 and 1 at 2.91 Å)", "Au3": "4 Au at 2.80 to 3.31 Å, 4 Ge at 2.82 to 3.11 Å and 4 Mg (2 at 2.89, 1 at 2.91 and 1 at 2.92 Å) [distorted anticuboctahedron]", "Ge": "9 Au at 2.65 to 3.11 Å and 3 Mg (1 at 2.98, 1 at 3.28 and 1 at 3.39 Å) [1 more Mg at 3.62 Å]"}, "lowest_mixture_of_other_formulas": [{"formula": "MgAu3", "space_group": "Cmcm", "share_of_atoms": 0.8, "formation_energy_eV_per_atom": -0.408, "structure_is_from": "the Materials Project"}, {"formula": "Ge", "share_of_atoms": 0.2}], "energy_above_that_mixture_meV_per_atom": 130}, "structure": {"cell": {"a": 5.06, "b": 4.962, "c": 7.501, "alpha": 71.25, "beta": 86.84, "gamma": 88.35}, "sites": [["Mg", "2i", 0.2165, 0.3457, 0.2987], ["Au", "2i", 0.2523, 0.9367, 0.1064], ["Au", "2i", 0.2636, 0.5366, 0.8948], ["Au", "2i", 0.2968, 0.7465, 0.4974], ["Ge", "2i", 0.223, 0.1179, 0.7181]], "relaxed_in": "r²SCAN", "before_relaxation": {"source": "a calculated one from the Alexandria database", "space_group": "P-1", "cell": {"a": 5.047, "b": 5.064, "c": 7.591, "alpha": 71.46, "beta": 87.43, "gamma": 87.23}, "sites": [["Mg", "2i", 0.2309, 0.3358, 0.2952], ["Au", "2i", 0.2532, 0.9221, 0.1077], ["Au", "2i", 0.2597, 0.5208, 0.895], ["Au", "2i", 0.2785, 0.7371, 0.4989], ["Ge", "2i", 0.2317, 0.1055, 0.7172]]}}, "notes_on_the_results": {"notes": ["DFT reaches this structure both by itself and after a learned potential has taken the relaxation's first steps. No distortion of lower symmetry was looked for, except any that an order of spins or orbitals brings, so the crystal may be unstable against one.", "No lower state came from starting with parallel spins."]}, "run_times": {"relaxation_and_ground_state": ["The learned potential PET-MAD, first guess at the structure, which DFT may not use (10 atoms): 21 s on 4 vCPUs (AMD EPYC).", "r²SCAN single point, 2 runs (10 atoms, 60 k-points, spin-polarised): 18 to 35 s each on 4 vCPUs (Intel Xeon).", "r²SCAN single point, 4 runs (10 atoms): from 5 s (196 k-points, light settings) to 16 s (490 k-points) on 16 vCPUs (AMD EPYC), summing to 42 s.", "r²SCAN relaxation, 3 runs (10 atoms): from 8 s (90 k-points, 4 steps) to 33 s (490 k-points, 6 steps) on 16 vCPUs (AMD EPYC), summing to 70 s.", "r²SCAN single point with band energies (10 atoms, 270 k-points, bands at 665 k-points): 23 s on 16 vCPUs (AMD EPYC).", "r²SCAN single point with density of states (10 atoms, 120 k-points, 960-point k-mesh for the density of states): 16 s on 16 vCPUs (AMD EPYC).", "r²SCAN+SOC single point with density of states (10 atoms, 120 k-points, 960-point k-mesh for the density of states): 75 s on 16 vCPUs (AMD EPYC).", "Together these used 65 vCPU-minutes."]}}